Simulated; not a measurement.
{"formula": "BaCo2In3", "space_group": "Cmcm", "property": "magnetic ground state among collinear orders", "method": {"name": "r²SCAN", "program": "dft", "known_error": "On metals of V to Ni other than oxides and halides in our tests, it told rightly whether a magnet has a net moment or is an antiferromagnet in 82 of 96, made strong magnets' net moments 14% too large on average, and gave moments to 13 of 22 that have no magnetic order. Its competing phases and elements may have used any of our builds. Put on one zero, their energies agreed within 0.13 meV per atom in nine of ten, but about one magnetic run in fifty ended in another state."}, "notes": ["The moments are spins alone, and a site's is that within a sphere whose radius is about 0.4 of its atom's shortest bond.", "r²SCAN puts the magnetic metals Cr, Fe and Co too low in energy beside many of their compounds, so one that has been made can seem unstable, most of all where that element is among its competing phases.", "Plain r²SCAN's moments in the antiferromagnetic metals that we tested were about right where the measured ones are large, but 1 to 2 μB too high where those are about 2 μB or less. Plain r²SCAN also gives moments, small or large, to many metals that have no magnetic order."], "caution": "Some of these results are doubtful; see the notes after them.", "structure": {"cell": {"a": 11.282, "b": 8.944, "c": 5.42}, "sites": [["Ba", "4c", 0, 0.1511, 0.25], ["Co", "8e", 0.2941, 0, 0], ["In", "4c", 0, 0.5599, 0.25], ["In", "8g", 0.1964, 0.7781, 0.25]], "relaxed_in": "r²SCAN", "starting_structure": "a guess, made by putting other elements into a known structure and scaling its cell"}, "values": {"magnetic_order": "antiferromagnetic", "kind_of_order_is_decided_in_this_method": true, "net_moment_μB_per_formula_unit": 0.0, "site_moments_μB": {"Co": [1.81, -1.81]}, "list_of_orders": [{"order": "the ground state's order (spins opposed in none of the Co–Co pairs at 2.70 Å, none at 4.57 Å and all at 4.68 Å)", "energy_meV_per_magnetic_atom": -11.2}, {"order": "spins opposed in none of the Co–Co pairs at 2.70 Å, half at 4.57 Å and all at 4.68 Å", "energy_meV_per_magnetic_atom": -6.1}, {"order": "parallel spins", "energy_meV_per_magnetic_atom": 0}, {"order": "spins opposed in none of the Co–Co pairs at 2.70 Å, all at 4.57 Å and all at 4.68 Å", "energy_meV_per_magnetic_atom": 4.4}, {"order": "spins opposed in all of the Co–Co pairs at 2.70 Å, all at 4.57 Å and none at 4.68 Å", "energy_meV_per_magnetic_atom": 155}]}, "ground_state": {"method": "r²SCAN", "program": "dft", "energy_above_hull_meV_per_atom": 233}, "notes_on_the_results": {"notes": ["By their coarse meshes of k-points, the list's energies can be several meV off.", "Spins are parallel out to 4.58 Å, and opposed in all of the Co–Co pairs at 4.65 Å and in none at 5.32 Å. The spins form alternating (120) layers, 2.1 Å apart.", "This is the lowest state found from 20 collinear starts. The list's distances and energies, per Co, are from rougher runs with fewer k-points, on the structure relaxed from parallel spins. With the two compared states relaxed and with the full k-points, this state lies 13.9 meV per Co below parallel spins. The list leaves out further states, from +8.3 up."]}}